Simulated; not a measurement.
{"formula": "Ca3MgTe4", "space_group": "Cmmm", "property": "dielectric response", "method": {"name": "r²SCAN perturbation theory for the field, and r²SCAN+rVV10 finite displacements for the vibrations, at 0 K", "program": "dft", "known_error": "In our tests against measurements, in r²SCAN, electronic permittivities of main-group and closed-shell compounds were typically 4% too high (65 crystals), and static ones under 20 were 4% off (85, mostly measured at room temperature)."}, "notes": ["The indices and the reflectance, at normal incidence, hold well below the gap and above the vibrations, and the polarisability is by Clausius and Mossotti's relation. A single permittivity is a mean over directions, and the single index and the reflectance follow from the mean electronic permittivity. The principal indices are listed lowest first, and the birefringence is their spread.", "Tensors have x along a and y in the plane of a and b, and a Born tensor is that of the atom at its site's listed position, with a row for each direction of the field. An element's sites are numbered in the structure's order.", "The listed frequencies are harmonic, at Γ and transverse, with each degenerate set given once. Stability away from Γ wasn't calculated.", "The values leave out spin–orbit coupling.", "The remaining notes are on the crystal's structure and ground state.", "The gap in r²SCAN+rVV10 is typically 20 to 30% too narrow, by our tests.", "With spin–orbit coupling a gap in r²SCAN+rVV10 is usually too narrow, so it needn't be nearer the real one than the gap without."], "structure": {"cell": {"a": 8.832, "b": 12.506, "c": 4.417}, "sites": [["Ca", "2a", 0, 0, 0], ["Ca", "4f", 0.25, 0.25, 0.5], ["Mg", "2b", 0.5, 0, 0], ["Te", "4h", 0.2632, 0, 0.5], ["Te", "4i", 0, 0.2558, 0]], "relaxed_in": "r²SCAN+rVV10", "starting_structure": "a calculated one, made by putting other elements into a structure from the Materials Project or the Crystallography Open Database and relaxing it with the learned potential PET-OMat"}, "values": {"static_permittivity": 14.3, "electronic_permittivity": 6.29, "ionic_permittivity": 8.0, "refractive_index": 2.51, "principal_refractive_indices": [2.505, 2.508, 2.512], "birefringence": 0.006, "reflectance_below_the_gap": 0.185, "electronic_polarisability_Å3_per_formula_unit": 37.2, "static_permittivity_tensor": [[14.1, 0, 0], [0, 14.5, 0], [0, 0, 14.3]], "electronic_permittivity_tensor": [[6.31, 0, 0], [0, 6.28, 0], [0, 0, 6.29]], "born_charges_e": [{"site": "Ca1", "mean": 2.47, "tensor": [[2.57, 0, 0], [0, 2.47, 0], [0, 0, 2.36]]}, {"site": "Ca2", "mean": 2.32, "tensor": [[2.33, -0.14, 0], [-0.13, 2.31, 0], [0, 0, 2.33]]}, {"site": "Mg", "mean": 2.63, "tensor": [[2.53, 0, 0], [0, 2.64, 0], [0, 0, 2.72]]}, {"site": "Te1", "mean": -2.47, "tensor": [[-2.54, 0, 0], [0, -2.33, 0], [0, 0, -2.53]]}, {"site": "Te2", "mean": -2.4, "tensor": [[-2.33, 0, 0], [0, -2.53, 0], [0, 0, -2.34]]}], "infrared_active_frequencies_cm-1": [56, 56, 81, 129, 130, 139, 143, 149, 149, 183, 183, 188, 237, 238], "permittivity_that_each_adds": [0.0, 0.0, 0.01, 0.57, 1.37, 1.92, 1.46, 0.92, 0.02, 0.64, 0.63, 0.45, 0.01, 0.0], "other_optical_frequencies_cm-1": [69, 72, 100, 101, 112, 125, 159], "highest_polar_longitudinal_frequency_cm-1": 241}, "ground_state": {"method": "r²SCAN+rVV10", "program": "dft", "energy_above_hull_meV_per_atom": 30, "magnetic_order": "none"}, "notes_on_the_results": {"notes": ["Of the 8.00 that the ions add to the mean permittivity, 1.92 comes from the vibration at 139 cm⁻¹ (kinetic energy 45% Mg, 37% Ca and 18% Te), 1.46 from that at 143 cm⁻¹ (72% Ca, 18% Te and 10% Mg) and 1.37 from that at 130 cm⁻¹ (78% Mg and 14% Ca). The lowest vibration that adds 0.1 or more is at 129 cm⁻¹ (81% Mg and 17% Ca), and adds 0.57. The polar vibrations' mean frequency, weighted by what each adds and taken over inverse squares, is 145 cm⁻¹.", "The lowest optical vibration's kinetic energy is 78% Te and 18% Ca, and the highest one's 86% Ca and 14% Mg.", "The structure's symmetry forbids piezoelectricity."]}, "run_times": {"this_property": ["r²SCAN+rVV10 finite-difference Γ-point phonons with their ground state (8 atoms, 54 k-points): 52 s on 16 vCPUs (Intel Xeon).", "r²SCAN DFPT permittivity and Born charges with their ground state (8 atoms, 54 k-points, further k-points of its own for the field's response): 39 s on 16 vCPUs (Intel Xeon).", "Together these used 24 vCPU-minutes."]}}